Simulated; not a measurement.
{"formula": "Ca2LaPd4Ga2", "space_group": "C2/m", "property": "optical response and colour of a metal", "method": {"name": "r²SCAN", "program": "dft", "known_error": "In our tests on 21 metals, its reflectance near 633 nm missed the measured one by 4 percentage points in the median, but by 19 to 28 in copper, TiN and AuAl₂, and in an earlier test by 38 in VN."}, "notes": ["The spectrum is that of independent particles, without local fields or spin–orbit coupling. The free electrons' damping isn't calculated, but taken as 0.1 eV. The transitions between bands are smeared by 0.1 eV, and their lifetimes, which would smooth peaks and dips, are left out.", "A reflectance is a flat surface's at normal incidence, and the colour is that of its mirror reflection in daylight. They and ε are means over polarisations. The film is free-standing and has that mean ε, and the sunlight is AM1.5G. The sphere is far smaller than the wavelength, and a value for a range is a mean over photon energy.", "r²SCAN misplaces the f levels of La, so the transitions from or to them are unreliable.", "The lowest plasmon is taken as the first energy at which ε₁ rises through zero with an ε₂ under 2, or under 5 if that zero is sharp. The strongest peak of energy loss can lie far higher. Over 8 eV ε₁ often grazes zero, so the plasmon can be many eV wide, and another zero could have counted. Its energy hasn't been tested against measurement."], "values": {"unscreened_plasma_energy_of_free_electrons_eV": 3.98, "least_unscreened_plasma_energy_over_polarisations_eV": 2.91, "polarisation_of_plasmon_and_onset": "in the direction in which the crystal conducts best", "lowest_plasmon_eV": 11.26, "interband_onset_eV": null, "reflectance_percent": {"450 nm": 44, "550 nm": 47, "633 nm": 58, "650 nm": 60}, "permittivity_at_633_nm": {"ε1": -6.1, "ε2": 9.0}, "interband_ε2": {"0.5 eV": 96, "0.75 eV": 49, "1 eV": 35, "1.25 eV": 23, "1.5 eV": 15, "2 eV": 8.7, "3 eV": 8.0, "5 eV": 5.3}, "plasmonic_quality_−ε1/ε2_at_633_nm": 0.67, "colour_CIELAB": {"L*": 76, "a*": 5, "b*": 6, "C*": 7}, "sunlight_absorbed_by_an_opaque_piece_percent": 38, "daylight_through_a_10_nm_film_percent": 43, "width_of_hyperbolic_range_eV": 0.0, "absorption_of_a_small_sphere_in_water_um2_per_um3": {"400 to 700 nm": 26, "700 to 1350 nm": 5.8}, "mean_interband_ε2_from_800_to_2500_nm": 39}, "structure": {"cell": {"a": 10.373, "b": 4.3, "c": 8.669, "beta": 99.08}, "sites": [["Ca", "4i", 0.3763, 0, 0.6089], ["La", "2a", 0, 0, 0], ["Pd", "4i", 0.0897, 0, 0.6407], ["Pd", "4i", 0.282, 0, 0.9117], ["Ga", "4i", 0.32, 0, 0.2196]], "relaxed_in": "r²SCAN", "starting_structure": "a calculated one from the Open Quantum Materials Database"}, "ground_state": {"method": "r²SCAN", "program": "dft", "energy_above_hull_meV_per_atom": 36, "magnetic_order": "none"}, "notes_on_the_results": {"notes": ["The free electrons' plasma energy is 3.98 eV (5.1 along b, 3.6 at 43° from c and 2.9 at 34° from a). The plasmon is given for light polarised in the direction in which the crystal conducts best. With the transitions between bands, the lowest plasmon lies at 11.26 eV, where that polarisation's ε₁ rises through zero and ε₂, with the free electrons' part, is 1.1.", "For light polarised in the direction in which the crystal conducts best, the ε₂ of the transitions between bands is already over 1 at 0.3 eV, the lowest energy that is looked at, so no onset is given. A clear window, in which it stays under 1 just above the plasmon, is looked for only where the plasmon lies under 5 eV.", "At 633 nm, by axis, ε is −11 + 7.9i along b, −5.5 + 11i at 22° from c and −1.9 + 8.1i at 13° from a. Depending on the polarisation, the reflectance runs from 45 to 73%, a contrast of 28 points.", "The absorption of a small sphere of it in water has no strong, clear peak between 0.5 and 5 eV, but rises to 80 μm² per μm³ by 5 eV. The sphere's plasmon needs ε₁ near −3.5 and a small ε₂.", "From 2.13 eV to 4.41 eV, ε₁ is negative for one polarisation and positive for another, and that is the widest of several such stretches. But to count as hyperbolic it has to be larger in size than ε₂ in both, and no such range is 0.05 eV wide. Within that stretch it comes nearest at 3.41 eV, where ε is −2.8 + 6.8i along b and 3.4 + 8.3i at 31° from a."]}, "run_times": {"this_property": ["r²SCAN single point with independent-particle optics (9 atoms, 300 k-points, 163 bands, k·p interpolation between the k-points): 3.1 min on 4 vCPUs (AMD EPYC)."]}}